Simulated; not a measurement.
{"series": "The ions of PMe₃₋ₙ(iPr)ₙ, in the gas", "what_changes": "the number of Me ligands that iPr replaces, n", "about": "These values are gathered from the members' own records, and the series may have further members that aren't given here. A pair of members is compared in the methods that have both. The methods disagree on it if two put it in opposite orders, each by more than any stated margin, and it's otherwise too close to tell if one is within that margin. Signs are counted likewise. A percentage is null where the mean size is within the margin. Agreement between methods doesn't show that they're right.", "quantities": [{"quantity": "the vertical ionisation energy, in eV", "methods_and_checks": ["Single points in PySCF, in a triple-zeta basis with diffuse functions (quadruple zeta for CCSD(T)), on ωB97X-D3(BJ) structures, with a shared spin–orbit shift and, unless the value is vertical, zero-point energy. A member may never have been made. The check that follows covers only the members that are marked as within it. On 58 measured vertical ionisation energies of main-group molecules (all closed-shell, and mostly halides, hydrides and organics), ωB97M-V is off by a mean of 0.14 eV (1.3%), which passes the limit of 3% that was set beforehand, as do its trends."], "members": [{"member": "PMe3", "note": "It's within the check.", "ωB97M-V": 8.52, "PBE0-D3(BJ)": 8.36, "r²SCAN-D4": 8.29, "B2GP-PLYP-D3(BJ)": 8.45, "CCSD(T)": 8.59}, {"member": "PMe2(iPr)", "note": "It's within the check.", "ωB97M-V": 8.35, "PBE0-D3(BJ)": 8.17, "r²SCAN-D4": 8.11, "B2GP-PLYP-D3(BJ)": 8.28, "CCSD(T)": 8.42}, {"member": "P(iPr)3", "note": "It's within the check.", "ωB97M-V": 7.92, "PBE0-D3(BJ)": 7.71, "r²SCAN-D4": 7.65, "B2GP-PLYP-D3(BJ)": 7.82}], "agreement": {"margin": 0.05, "all methods": {"on_each_member's_sign": {"agree": 3, "disagree": 0}, "on_each_pair's_order": {"agree": 3, "disagree": 0}}, "PBE0-D3(BJ) against ωB97M-V": {"on_each_member's_sign": {"agree": 3, "disagree": 0}, "on_each_pair's_order": {"agree": 3, "disagree": 0}, "mean_difference": -0.183, "mean_absolute_difference_as_percent_of_the_mean_size": 2.2, "mean_absolute_difference_in_changes_between_members_as_percent_of_their_mean_size": 8.3}, "r²SCAN-D4 against ωB97M-V": {"on_each_member's_sign": {"agree": 3, "disagree": 0}, "on_each_pair's_order": {"agree": 3, "disagree": 0}, "mean_difference": -0.247, "mean_absolute_difference_as_percent_of_the_mean_size": 3.0, "mean_absolute_difference_in_changes_between_members_as_percent_of_their_mean_size": 6.7}, "B2GP-PLYP-D3(BJ) against ωB97M-V": {"on_each_member's_sign": {"agree": 3, "disagree": 0}, "on_each_pair's_order": {"agree": 3, "disagree": 0}, "mean_difference": -0.08, "mean_absolute_difference_as_percent_of_the_mean_size": 1.0, "mean_absolute_difference_in_changes_between_members_as_percent_of_their_mean_size": 5.0}, "CCSD(T) against ωB97M-V": {"on_each_member's_sign": {"agree": 2, "disagree": 0}, "on_each_pair's_order": {"agree": 1, "disagree": 0}, "mean_difference": 0.07, "mean_absolute_difference_as_percent_of_the_mean_size": 0.8, "mean_absolute_difference_in_changes_between_members_as_percent_of_their_mean_size": 0.0}}}, {"quantity": "the adiabatic ionisation energy, in eV", "methods_and_checks": ["Single points in PySCF, in a triple-zeta basis with diffuse functions (quadruple zeta for CCSD(T)), on ωB97X-D3(BJ) structures, with a shared spin–orbit shift and, unless the value is vertical, zero-point energy. A member may never have been made. Each ion has the lowest form that any start reached. Other isomers weren't searched for, and may lie lower. The check that follows covers only the members that are marked as within it. On 34 measured adiabatic ionisation energies of main-group molecules (mostly small hydrides, halides and alkyls, and none of Ga, In, Sn or Zn), ωB97M-V is off by a mean of 0.16 eV (1.6%), which passes the limit of 3% that was set beforehand, as do its trends."], "members": [{"member": "PMe3", "ωB97M-V": 7.79, "PBE0-D3(BJ)": 7.58, "r²SCAN-D4": 7.51, "B2GP-PLYP-D3(BJ)": 7.68, "CCSD(T)": 7.85}, {"member": "PMe2(iPr)", "ωB97M-V": 7.64, "PBE0-D3(BJ)": 7.41, "r²SCAN-D4": 7.35, "B2GP-PLYP-D3(BJ)": 7.52, "CCSD(T)": 7.69}, {"member": "P(iPr)3", "ωB97M-V": 7.28, "PBE0-D3(BJ)": 7.03, "r²SCAN-D4": 6.99, "B2GP-PLYP-D3(BJ)": 7.15}], "agreement": {"margin": 0.05, "all methods": {"on_each_member's_sign": {"agree": 3, "disagree": 0}, "on_each_pair's_order": {"agree": 3, "disagree": 0}}, "PBE0-D3(BJ) against ωB97M-V": {"on_each_member's_sign": {"agree": 3, "disagree": 0}, "on_each_pair's_order": {"agree": 3, "disagree": 0}, "mean_difference": -0.23, "mean_absolute_difference_as_percent_of_the_mean_size": 3.0, "mean_absolute_difference_in_changes_between_members_as_percent_of_their_mean_size": 7.8}, "r²SCAN-D4 against ωB97M-V": {"on_each_member's_sign": {"agree": 3, "disagree": 0}, "on_each_pair's_order": {"agree": 3, "disagree": 0}, "mean_difference": -0.287, "mean_absolute_difference_as_percent_of_the_mean_size": 3.8, "mean_absolute_difference_in_changes_between_members_as_percent_of_their_mean_size": 2.0}, "B2GP-PLYP-D3(BJ) against ωB97M-V": {"on_each_member's_sign": {"agree": 3, "disagree": 0}, "on_each_pair's_order": {"agree": 3, "disagree": 0}, "mean_difference": -0.12, "mean_absolute_difference_as_percent_of_the_mean_size": 1.6, "mean_absolute_difference_in_changes_between_members_as_percent_of_their_mean_size": 3.9}, "CCSD(T) against ωB97M-V": {"on_each_member's_sign": {"agree": 2, "disagree": 0}, "on_each_pair's_order": {"agree": 1, "disagree": 0}, "mean_difference": 0.055, "mean_absolute_difference_as_percent_of_the_mean_size": 0.7, "mean_absolute_difference_in_changes_between_members_as_percent_of_their_mean_size": 6.7}}}, {"quantity": "the peak of the total cross section for ionisation by electrons, in Å²", "methods_and_checks": ["The binary-encounter-Bethe (BEB) model, on PySCF's Hartree–Fock orbitals with its threshold moved to DFT's ionisation energy, or on G₀W₀'s levels from ωB97X-D3(BJ). Both have core potentials beyond Ne. On 13 measured peak cross sections of main-group molecules (etchants, CO2 and halides of Si, Ga, Ge and Sn), BEB on Hartree–Fock's levels is off by a mean of 1.54 Å² (20.6%), and it misses the limits that were set beforehand (20% in values, 50% in their differences, and 85% of those with the right sign). On those 13, BEB on G₀W₀'s levels is off by 22.7%, and misses the limits too. On 7 more (alcohols, oxides of nitrogen and C2H2), which are too few to judge, the two are off by 12.5% and 20.6%, or 16.1% and 19.5% with a rough value for SiMe4."], "members": [{"member": "PMe3", "BEB on Hartree–Fock's levels": 12.6, "BEB on G₀W₀'s levels": 13.8}, {"member": "PMe2(iPr)", "BEB on Hartree–Fock's levels": 17.6, "BEB on G₀W₀'s levels": 19.6}, {"member": "P(iPr)3", "BEB on Hartree–Fock's levels": 27.8, "BEB on G₀W₀'s levels": 31.4}], "agreement": {"BEB on G₀W₀'s levels against BEB on Hartree–Fock's levels": {"on_each_member's_sign": {"agree": 3, "disagree": 0}, "on_each_pair's_order": {"agree": 3, "disagree": 0}, "mean_difference": 2.27, "mean_absolute_difference_as_percent_of_the_mean_size": 11.7, "mean_absolute_difference_in_changes_between_members_as_percent_of_their_mean_size": 15.8}}}, {"quantity": "the mean static electronic polarisability, in Å³", "methods_and_checks": ["ωB97M-V without its VV10 term, in PySCF, with all electrons in x2c-TZVPPall and diffuse functions. The polarisability is the electronic part alone, from the dipole in small static fields. The check that follows covers only the members that are marked as within it. On 16 measured polarisabilities (of hydrides, halides, three metallocenes and OsO4), ωB97M-V is off by a mean of 0.31 Å³ (3.6%), which passes the limit of 6% that was set beforehand, as do its trends."], "members": [{"member": "PMe3", "ωB97M-V": 10.2}, {"member": "PMe2(iPr)", "ωB97M-V": 13.8}, {"member": "P(iPr)3", "ωB97M-V": 20.8}]}]}